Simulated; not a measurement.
{"kind": "the pinning of a ferroelectric domain wall by a point defect", "material": "HfO₂", "phase": "the polar orthorhombic phase (Pca2₁), with its long axis a, its polar and spacer layers of oxygen stacked along b, and its polar axis c. Its non-polar parent is taken as the cubic fluorite", "condition": "on its own relaxed lattice", "wall": "180° wall on (010), with the tetragonal pattern kept and the polar layers in register", "domains": "B is A under the operation (−a,b,−c) about a cation's site of the cubic fluorite. The tetragonal pattern is the oxygen columns' alternating shift along a.", "route": "As the wall moves, each oxygen stays within its own tetrahedron of cations.", "defect": "a proton bound to O, with a charge of +1", "site": "at (0.25, 0.25, 0.25) of the non-polar parent's cell. The oxygen's site has 4 cation neighbours in A and 4 in B", "method": "Plane-wave PAW DFT at 0 K, with no applied field and no zero-point energy, in our DFT code, whose builds are named with the runs below. The main method is r²SCAN+rVV10, on whose forces the structures were relaxed. The periodic cell has 216 sites and two walls, and is 45 Å long. Its vectors are held at the clean cell's, midway through a step. The defect repeats every 7.3 Å along the wall, one to 53 Å², and every energy is for that area. A uniform background balances its charge, with no correction. Its images make a charged sheet, whose field can attract a wall that is more polarisable than a domain. One wall was put at 4 places, 5.0 Å apart. At each, the defect began on its own site, wherever the switching had carried that, and its diffusion wasn't searched. Deep in a domain the defect lies 15.0 Å or more from either wall. Each time DFT relaxed it, the learned potential PET-MAD then relaxed 11 shaken copies, and DFT tried the lowest other forms that it found, and those from the wall's other places, if any. PET-MAD also relaxed up to 14 starts each time with one nearby oxygen moved by about 1 Å. DFT tried up to three low forms from those, and any like forms from the other places, short of a hop, which lowered none of the structures. A wall's stated distance leaves out any slide or lean of under a fifth of a step. At its lowest place, the host's moves and any empty site count from a clean cell whose wall lies only about there, which can shift them by 0.1 Å or more. A climbing elastic band joins each place to the next. It began on the clean wall's path, and on another too where PET-MAD found a lower one from other orders of the moving rows. The values in r²SCAN, PBEsol, LDA and HSE06 are single points on the main method's structures, stretched to each one's own lattice, which tend to agree better than separate relaxations would. At this wall the LDA can favour the form halfway through a step, where it usually has no point. So its barriers, which count from a band's ends, can lie far under its highest climbs, as they did by 21 to 69% in three alloys that are rich in Zr. Our DFT code's energies are on a shifted 2×2×1 k-mesh, at a cutoff of 540 eV (510 in HSE06). Its search for lower electronic states was on for each of those points, which were closed shells, without spin.", "numerical_checks": "For 55 cases in AlN, GaN and ZnO, a cell of 1.5 or 2 times the area, with longer columns, changed 54 bindings by 0.012 eV on average (7% of their mean size, and 0.15 eV at most, though some under 0.04 eV rose by half or more), and one by 0.22 eV, or 46% (GaN's N vacancy with a charge of +3, which took another form in the wider cell). But the barrier through the defect, less the clean wall's, fell in 46 of the 47 that have one, on average by about 100% of its mean size, and in nine enough to change its sign. For three defects in PbTiO₃, at 2.25 times the area, those two changes were 27% and 87%. For six at HfO₂'s Pbca wall, at twice the area, they were 7% and 104%, and for a charged vacancy the second changed sign. At another of HfO₂'s (010) walls three bindings fell by 8 to 38%, most for a charged vacancy that had held the wall partway through a step. So barriers, and such bindings, hold only for the cell that is named. Other walls of fluorites, and the niobates, hadn't been compared so. In 16 cases VASP's bindings on the same structures differed by 4% on average. Three times as many shaken copies changed none of 15 defects in AlN, HfO₂ and PbTiO₃ by over 1 meV, but shakes can miss a lower form altogether. Only fluorites can have had such starts, and the method says if they did. ", "lab_check": "No measured wall energy, barrier or binding energy was found for HfO₂ or ZrO₂, so these values are unchecked. Of the first twelve 180° walls calculated in Hf₀.₅Zr₀.₅O₂, the main method's lowest is the one that is locally Pbca, which is the one that has been imaged (PMC8814215). That is a weak test, since earlier calculations agree. A preprint's line scans find more La at two of HfO₂'s walls than in the domains (arXiv:2603.15041), and our mark, set beforehand, was that La paired with a vacancy binds by over 0.05 eV at more than half of the walls. It does so at four of the six that were calculated, one of them by only 0.07 eV, and the other two give no binding, since the vacancy hops. That too is weak, as it tests only a sign, and our rule for telling a hop was settled after those runs.", "doubts": ["Some of these results are doubtful; see the notes after them."], "frame": "The wall lies in the xy plane, with the domain A above it and B below, and a step moves it upwards, so that B grows. From the non-polar parent, A's cations are shifted against its anions towards +x, and B's towards −x, and at a 90° wall both towards +z as well. A row is a line of atoms along x.", "clean_wall's_barrier_eV": {"r²SCAN+rVV10": 0.264, "r²SCAN": 0.282, "PBEsol": 0.234, "LDA": 0.191, "HSE06": 0.254}, "as_the_wall_passes": {"states": ["defect deep in A", "wall 5.1 Å below the proton's anion, after a hop", "top of band 1", "wall 0.0 Å below the proton's anion", "top of band 2", "wall 5.0 Å above the proton's anion, after a hop", "top of band 3, after a hop", "wall 10.0 Å above the proton's anion, after a hop", "defect deep in B, after a hop"], "energies_eV": {"r²SCAN+rVV10": [0.0, -1.05, -0.57, -0.942, -0.674, -1.05, -0.752, -1.008, -1.001], "r²SCAN": [0.0, -1.064, -0.622, -1.009, -0.738, -1.065, -0.759, -1.021, -1.013], "PBEsol": [0.0, -0.997, -0.575, -0.958, -0.659, -0.997, -0.724, -0.957, -0.949], "LDA": [0.0, -1.002, -0.553, -0.914, -0.606, -1.001, -0.752, -0.962, -0.955], "HSE06": [0.0, -1.072, -0.646, -1.038, -0.775, -1.073, -0.794, -1.028, -1.02]}}, "in_r²SCAN+rVV10": {"clean_wall_energy_mJ_per_m2": 420, "single_domain": {"lattice_Å": {"a": 5.231, "b": 5.018, "c": 5.043}, "change_of_polarisation_as_the_wall_passes_by_Berry_phases_µC_per_cm2": 108.0}, "deep_in_A": {"a proton bound to O": {"distances_to_the_nearest_counter_ions_Å": [1.02, 1.74], "Bader_charge": 0.6}, "furthest_move_of_a_host_atom": "O, by 0.55 Å"}, "deep_in_B": {"note": "The defect has left its named site here."}, "at_the_lowest_of_the_wall's_places": {"note": "The defect has left its named site here."}}, "from_the_last_filled_level_to_the_first_empty_one_on_the_k-mesh_deep_in_A_deep_in_B_and_at_the_lowest_place_eV": {"about": "The charged sheet bends the bands across this cell, which can narrow these by 1 eV or more, and in a squat cell its images can widen them. So they're neither the crystal's gap nor a lone defect's level.", "r²SCAN+rVV10": [4.18, 4.42, 4.44], "HSE06": [5.25, 5.5, 5.52], "with_the_walls_and_no_defect": {"r²SCAN+rVV10": 4.94, "HSE06": 6.09}}, "structure_in_r²SCAN+rVV10": {"about": "The atoms within 3.9 Å of the defect at the lowest of the wall's places, in Å from it. It has hopped there, and a vacancy's centre is still its old site.", "atoms": ["H 0.000 0.000 0.000", "O 0.321 -0.719 0.574", "O 0.950 1.044 -1.325", "O 0.380 1.801 1.322", "Hf 2.343 -0.270 -0.443", "O -1.553 1.292 -1.350", "Hf -0.330 0.120 2.450", "O 1.003 -1.551 -1.693", "O -2.112 0.599 1.317", "O -1.523 -1.313 -1.728", "Hf -0.314 -2.636 -0.438", "Hf -0.286 2.682 -0.388", "Hf -0.267 0.014 -2.780", "Hf -2.825 -0.278 -0.381", "O -2.125 -2.037 0.592", "O 2.934 0.607 1.282", "O 2.904 -2.006 0.592", "O 0.415 -3.362 1.288", "O 0.944 -1.454 3.221", "O -1.586 -1.306 3.282"]}, "notes_on_the_results": {"doubts": ["In 5 of the 9 states, which are marked below, the proton has left the named anion. Their energies include that hop, so no binding, barrier or difference between the domains is given that would rest on them.", "Deep in A the search also found a form that is 1.00 eV lower in r²SCAN+rVV10. It isn't counted, since an atom had hopped or too much of the host had moved, so the form that is counted is only metastable.", "Band 1 has more humps than its images resolve, so a lower form or path may have been missed.", "Band 1 passes a form that lies at least 163 meV below both its ends (25% of its height), which the values leave out.", "Band 2 passes a form that lies at least 132 meV below both its ends (26% of its height), which the values leave out.", "Band 1 has a well on its way. Between its images the highest climbs, upwards and downwards, are 0.64 and 0.37 eV in r²SCAN+rVV10, while the other values count only its top and its ends.", "Band 2 has a well on its way. Between its images the highest climbs, upwards and downwards, are 0.28 and 0.51 eV in r²SCAN+rVV10, while the other values count only its top and its ends."]}, "run_times": ["r²SCAN+rVV10 relaxation of the unit cell in our DFT code, with starts or steps proposed by the learned potential PET-MAD, and its Berry phases (12 atoms): 73 s on 8 vCPUs (AMD EPYC).", "r²SCAN+rVV10 relaxations and elastic bands of a clean wall in our DFT code, with starts or steps proposed by the learned potential PET-MAD (108 atoms): 2,751 s on 8 vCPUs (AMD EPYC).", "r²SCAN+rVV10 single points in our DFT code, with a search for lower electronic states (108 atoms): 905 s on 8 vCPUs (AMD EPYC).", "r²SCAN+rVV10 relaxations and elastic bands of the clean wall in the defect's cell, in our DFT code, with starts or steps proposed by the learned potential PET-MAD (216 atoms): 2,625 s on 32 vCPUs (AMD EPYC).", "r²SCAN+rVV10 relaxations of the defect with the wall at one place, in our DFT code, with starts or steps proposed by the learned potential PET-MAD, 6 runs (217 atoms): 686 to 1,440 s each on 16 vCPUs (AMD EPYC).", "r²SCAN+rVV10 relaxations in our DFT code, where the defect's forms at the wall's places differed, from each other's (217 atoms): 2,260 s on 16 vCPUs (AMD EPYC).", "a search by the learned potential PET-MAD for forms of the defect with one anion moved far, and r²SCAN+rVV10 relaxations in our DFT code of any low ones, 6 runs: 177 to 215 s each on 16 vCPUs (AMD EPYC, Intel Xeon).", "r²SCAN+rVV10 elastic bands of one step of the wall, in our DFT code, with starts or steps proposed by the learned potential PET-MAD, 3 runs (217 atoms): 2,982 to 11,674 s each on 16 vCPUs (AMD EPYC).", "r²SCAN+rVV10 single points in our DFT code, with a search for lower electronic states, 2 runs (216 to 217 atoms): 1,195 to 3,754 s each on 16 vCPUs (AMD EPYC).", "r²SCAN relaxation of the unit cell in our DFT code, with starts or steps proposed by the learned potential PET-MAD, and its Berry phases (12 atoms): 61 s on 8 vCPUs (AMD EPYC).", "r²SCAN single points in our DFT code, with a search for lower electronic states, 2 runs (216 to 217 atoms): 1,281 to 3,126 s each on 16 vCPUs (AMD EPYC).", "PBEsol relaxation of the unit cell in our DFT code, with starts or steps proposed by the learned potential PET-MAD, and its Berry phases (12 atoms): 63 s on 8 vCPUs (AMD EPYC).", "PBEsol single points in our DFT code, with a search for lower electronic states, 2 runs (216 to 217 atoms): 302 to 807 s each on 16 vCPUs (AMD EPYC).", "LDA relaxation of the unit cell in our DFT code, with starts or steps proposed by the learned potential PET-MAD, and its Berry phases (12 atoms): 55 s on 8 vCPUs (AMD EPYC).", "LDA single points in our DFT code, with a search for lower electronic states, 2 runs (216 to 217 atoms): 310 to 794 s each on 16 vCPUs (AMD EPYC).", "HSE06 relaxation of the unit cell in our DFT code, with starts or steps proposed by the learned potential PET-MAD (12 atoms): 63 s on 8 vCPUs (AMD EPYC).", "HSE06 single points in our DFT code, with a search for lower electronic states, 2 runs (216 to 217 atoms): 168 to 295 s each on one H200."]}